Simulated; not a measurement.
{"formula": "LiNiZnGa", "space_group": "F-43m", "property": "optical response and colour of a metal", "method": {"name": "r²SCAN", "program": "dft", "known_error": "In our tests on 21 metals, its reflectance near 633 nm missed the measured one by 4 percentage points in the median, but by 19 to 28 in copper, TiN and AuAl₂, and in an earlier test by 38 in VN."}, "notes": ["The spectrum is that of independent particles, without local fields or spin–orbit coupling. The free electrons' damping isn't calculated, but taken as 0.1 eV. The transitions between bands are smeared by 0.1 eV, and their lifetimes, which would smooth peaks and dips, are left out.", "A reflectance is a flat surface's at normal incidence, and the colour is that of its mirror reflection in daylight. They and ε are means over polarisations. The film is free-standing and has that mean ε, and the sunlight is AM1.5G. The sphere is far smaller than the wavelength, and a value for a range is a mean over photon energy. The dip is the lowest clear local minimum from 390 to 750 nm, and its place is only rough.", "The lowest plasmon is taken as the first energy at which ε₁ rises through zero with an ε₂ under 2, or under 5 if that zero is sharp. The strongest peak of energy loss can lie far higher. Over 8 eV ε₁ often grazes zero, so the plasmon can be many eV wide, and another zero could have counted. Its energy hasn't been tested against measurement."], "values": {"unscreened_plasma_energy_of_free_electrons_eV": 7.9, "lowest_plasmon_eV": 13.99, "interband_onset_eV": null, "reflectance_percent": {"450 nm": 49, "550 nm": 47, "633 nm": 53, "650 nm": 55}, "permittivity_at_633_nm": {"ε1": -4.2, "ε2": 10}, "dip_in_reflectance": {"wavelength_nm": 490, "reflectance_percent": 42}, "interband_ε2": {"0.5 eV": 20, "0.75 eV": 21, "1 eV": 8.1, "1.25 eV": 4.6, "1.5 eV": 4.5, "2 eV": 9.5, "3 eV": 16, "5 eV": 6.7}, "plasmonic_quality_−ε1/ε2_at_633_nm": 0.42, "colour_CIELAB": {"L*": 74, "a*": 7, "b*": 0, "C*": 7}, "sunlight_absorbed_by_an_opaque_piece_percent": 30, "daylight_through_a_10_nm_film_percent": 38, "absorption_of_a_small_sphere_in_water_um2_per_um3": {"400 to 700 nm": 20, "700 to 1350 nm": 4.9}, "mean_interband_ε2_from_800_to_2500_nm": 11}, "structure": {"cell": {"a": 5.815}, "sites": [["Li", "4a", 0, 0, 0], ["Ni", "4b", 0.5, 0.5, 0.5], ["Zn", "4c", 0.25, 0.25, 0.25], ["Ga", "4d", 0.75, 0.75, 0.75]], "relaxed_in": "r²SCAN", "starting_structure": "a calculated one from the Open Quantum Materials Database"}, "ground_state": {"method": "r²SCAN", "program": "dft", "energy_above_hull_meV_per_atom": 3, "magnetic_order": "none"}, "notes_on_the_results": {"notes": ["The mean ε₁ first rises through zero at 2.40 eV, but with an ε₂ of 11 that is too damped to count as a plasmon. The lowest zero that is sharp, or has little loss, is the plasmon at 13.99 eV.", "Up to 8 eV, the mean ε₂ of the transitions between bands has a local peak of 17 at 3.1 eV. It is already over 1 at 0.3 eV, the lowest energy that is looked at, so no onset is given. A clear window, in which it stays under 1 just above the plasmon, is looked for only where the plasmon lies under 5 eV.", "Between 0.5 and 5 eV, a small sphere of it in water absorbs with its most prominent peak at 2.32 eV, where its cross-section for each volume is 22 μm² per μm³ and ε is −1.0 + 11i. By 5 eV that cross-section has risen further, to 74. The sphere's plasmon needs ε₁ near −3.5 and a small ε₂."]}, "run_times": {"this_property": ["r²SCAN single point with independent-particle optics (4 atoms, 11×11×11 k-mesh, 46 bands, k·p interpolation between the k-points): 16 s on 4 vCPUs (Intel Xeon)."]}}